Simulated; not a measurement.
{"property": "hyperfine couplings of a paramagnetic defect, as ESR and ENDOR would see them", "host": "silicon", "formula": "Si", "defect": "S on a site of Si", "symbol": "S_Si", "charge": 1, "spin_S": "1/2", "method": "Every coupling is calculated by DFT, and not measured, in the plane-wave PAW program VASP 6.6.1 (a patched build), with the tensors as in Szász, Hornos, Marsman and Gali (Phys. Rev. B 88, 075202). Each is under its method's name: the screened hybrid HSE06; DD-PBE0, an unscreened hybrid with a share of 1/ε∞ = 0.089 of exact exchange (with ε∞ from HSE06 in our DFT code); the meta-GGA r²SCAN; or the GGA PBEsol. With less exact exchange a trapped carrier tends to spread further. The cell has 216 sites, on r²SCAN's lattice from our DFT code, with the Γ point alone, a cutoff of 280 eV and the PAW files S_GW and Si_GW. The starting structure and the spin came from an earlier search over sites, shapes and spins, in r²SCAN and HSE06 in our DFT code. HSE06 relaxed it at that spin, aiming at forces under 0.05 eV/Å. Each method was then made self-consistent at that one structure and spin, from HSE06's orbitals. To show the one k-point's error, which is probably smaller in the hybrids, PBEsol was also run on a 2×2×2 Monkhorst–Pack mesh. It leaves out the frozen core's polarisation at S and Si. The calculation is scalar-relativistic, with no spin–orbit coupling, and so has no g shift and no orbital term. It has no vibrations either. Nuclear spins, moments and abundances are from EasySpin's table, after Stone (IAEA INDC(NDS)-0658 and 0650).", "lab_check": "For nuclei other than transition-metal guests' own, the method passed its check against 73 measured couplings of 45 centres: HSE06's median error in a coupling's size was 7%, with 65 within 30%. DD-PBE0's was 7%, r²SCAN's 10% and PBEsol's 19%. HSE06's median error in 16 measured quadrupole couplings' sizes was 8%, and 58 of 71 centres had the point group of their source's model. Signs weren't checked, and many of the measured values were read from abstracts or from others' tables. Another 8 measured centres have no finished calculation.", "known_error": "In tests in HSE06 on a few centres, the largest coupling of the atom with the most spin changed by up to 7% in a cell twice as large (5 centres, in SiC, AlN, Si₃N₄ and HfO₂), by up to 3% with a higher cutoff and finer grids (9 centres), and by under 1% when relaxed further (10). In the first two of those tests, weaker couplings changed by up to 11% and 6%. All of those were at the Γ point. For five more centres in smaller cells of InGaZnO₄, In₂O₃ and ZnO, three of them at a mean-value point, the higher cutoff and finer grids changed none by over 4%. In narrower gaps the spin reaches further, and the errors are larger: for Se⁺ in Si, in PBEsol, 512 sites on a mesh changed the nearest Si's coupling by about 20%, and a weaker one by over a factor of two. Each PAW file was tested on a few small radicals or free ions, against all-electron X2C in PySCF in the same functional, with the coupling's operator by our own code. Each isotope below has VASP's error in a for the worst test with s-like spin, and for the worst with pure p or d spin, whose a comes from polarisation alone, where there was such a test. Those errors are percentages of the all-electron HSE06 value, and a positive one lies on the side away from zero. With p or d spin, much of r²SCAN's and PBEsol's difference from HSE06 in a is this error in the core's treatment, so b and the atoms' spins compare the functionals more fairly. The field gradients weren't tested in that way. Quadrupole couplings of B, Zn, Ga, Ge and In may be somewhat off. Searching 61 defects again, with three times the random moves, found a lower state at 7 of their 183 stable charges (4%).", "definitions": "Couplings are for H = S·A·I, with the state's whole spin S, and include the sign of the isotope's magnetic moment. The isotropic part a is the contact term. The axial part b is half of the dipolar principal value of largest size, so an axial tensor has a + 2b along its axis and a − b across it. At g = 2, 28.0 MHz splits a line by 1 mT. Vzz is the electric field gradient's principal value of largest size, and η is |Vxx − Vyy|/|Vzz|. In the methods other than HSE06, b and Vzz are from the principal values whose axes lie nearest to HSE06's. An atom's spin is the net spin, in electrons, of all the space that is nearer to it than to any other atom, so a vacancy's is shared among its neighbours. The parts by angular momentum are those within its PAW sphere, which misses much of a diffuse orbital and can take in some of a neighbour's. Places are in Å from the defect's middle. They and the axes are in the Cartesian frame of the primitive cell below. A small v is a vacancy.", "notes": ["This state was started from the undistorted site by our choice, since the search's one k-point, off Γ, had made one of its four neighbours differ."], "structure_in_HSE06": {"in_words": "One S lies on a 4-fold site of Si, with 4 Si at 2.44 Å.", "atoms_as_element_x_y_z_spin": ["S 0.00 0.00 0.00 0.04", "Si -1.41 -1.41 1.41 0.11", "Si 1.41 -1.41 -1.41 0.11", "Si 1.41 1.41 1.41 0.11", "Si -1.41 1.41 -1.41 0.11"]}, "spin_on_all_atoms_by_element": {"HSE06": {"S": 0.04, "Si": 0.96}, "DD-PBE0": {"S": 0.05, "Si": 0.96}, "r²SCAN": {"S": 0.04, "Si": 0.96}, "PBEsol": {"S": 0.05, "Si": 0.95}, "PBEsol on the mesh": {"S": 0.05, "Si": 0.95}}, "isotopes": {"³³S": {"I": "3/2", "γ/2π_MHz/T": 3.272, "Q_barn": -0.0678, "natural_abundance_percent": 0.76, "tests_on_radicals": {"with s-like spin": {"all_electron_a_in_HSE06_MHz": 230, "VASP's_error_percent": {"HSE06": 1, "r²SCAN": -3, "PBEsol": 3}}, "with pure p spin": {"all_electron_a_in_HSE06_MHz": 34.3, "VASP's_error_percent": {"HSE06": -1, "r²SCAN": -18, "PBEsol": 18}}, "VASP's_error_in_b_in_HSE06_percent": 0}}, "²⁹Si": {"I": "1/2", "γ/2π_MHz/T": -8.465, "natural_abundance_percent": 4.6832, "tests_on_radicals": {"with s-like spin": {"all_electron_a_in_HSE06_MHz": -416, "VASP's_error_percent": {"HSE06": 1, "r²SCAN": -5, "PBEsol": 2}}, "with pure p spin": {"all_electron_a_in_HSE06_MHz": -145, "VASP's_error_percent": {"HSE06": 3, "r²SCAN": -15, "PBEsol": 8}}, "VASP's_error_in_b_in_HSE06_percent": -1}}}, "about_the_shells": "No symmetry was imposed on the runs. The approximate point group has those of the crystal's operations that keep the nearby atoms within 0.07 Å (0.2 Å in a flexible network, if its bonds match), and the main spins and their couplings within 15%, in HSE06 or on a mesh if one was run. Spins and tensors are averaged over it, since the supercell and its k-point often have less symmetry than the defect. Where they split like nuclei by more than that, the group found is too low. A shell is the nuclei of one element that lie about as far from the defect's middle and whose principal values match within about 5% of the largest, by symmetry or by chance. Its values are their mean, and its place, neighbours and axis are those of one of them. Only the defect's own atoms, those with the most spin and the most strongly coupled are given, and none that lies nearly as close to the defect's image in the next cell. The values are for one frozen structure, whose spin can be gathered on fewer atoms than ESR finds. A real centre that hops or tunnels between like distortions shows their average, and one on another of the host's sites may differ.", "approximate_point_group": "Td", "shells": [{"nucleus": "³³S", "count": 1, "role": "the defect's own", "place_Å": "0.00 0.00 0.00", "from_the_nearest_atom_with_the_most_spin_Å": 2.44, "neighbours": "4 Si at 2.44 Å", "spin_on_each_atom": {"HSE06": 0.042, "DD-PBE0": 0.046, "r²SCAN": 0.037, "PBEsol": 0.05, "PBEsol on the mesh": 0.052}, "spin_in_its_sphere_in_HSE06": {"s": 0.058, "p": -0.02, "d": 0.001}, "isotropic_a_MHz": {"HSE06": 328, "DD-PBE0": 302, "r²SCAN": 310, "PBEsol": 263, "PBEsol on the mesh": 268}, "axial_b_MHz": {"HSE06": 0.0, "DD-PBE0": 0.0, "r²SCAN": 0.0, "PBEsol": 0.0, "PBEsol on the mesh": 0.0}, "principal_values_in_HSE06_MHz": [328, 328, 328], "quadrupole_coupling_eQVzz/h_MHz": {"HSE06": 0.0, "DD-PBE0": 0.0, "r²SCAN": 0.0, "PBEsol": 0.0, "PBEsol on the mesh": 0.0}}, {"nucleus": "²⁹Si", "count": 4, "role": "the one with the most spin in HSE06", "place_Å": "1.41 -1.41 -1.41", "neighbours": "3 Si at 2.34 Å and 1 S at 2.44 Å", "spin_on_each_atom": {"HSE06": 0.112, "DD-PBE0": 0.106, "r²SCAN": 0.114, "PBEsol": 0.093, "PBEsol on the mesh": 0.096}, "spin_in_its_sphere_in_HSE06": {"s": 0.004, "p": 0.037}, "isotropic_a_MHz": {"r²SCAN": -36.5, "PBEsol": -19.2, "PBEsol on the mesh": -25.6}, "axial_b_MHz": {"HSE06": -11.9, "DD-PBE0": -11.5, "r²SCAN": -12.1, "PBEsol": -10.1, "PBEsol on the mesh": -10.4}, "principal_values_in_HSE06_MHz": [-49.2, -13.6, -13.6], "axis_of_b_in_HSE06": "0.58 -0.58 -0.58"}, {"nucleus": "²⁹Si", "count": 12, "place_Å": "0.00 -5.44 5.44", "from_the_nearest_atom_with_the_most_spin_Å": 5.87, "neighbours": "4 Si at 2.36 to 2.37 Å", "spin_on_each_atom": {"HSE06": 0.006, "DD-PBE0": 0.006, "r²SCAN": 0.006, "PBEsol": 0.006, "PBEsol on the mesh": 0.006}, "spin_in_its_sphere_in_HSE06": {"s": 0.001, "p": 0.001}, "isotropic_a_MHz": {"HSE06": -12.4, "DD-PBE0": -12.5, "r²SCAN": -12.5, "PBEsol": -13.5, "PBEsol on the mesh": -10.9}, "axial_b_MHz": {"HSE06": -0.4, "DD-PBE0": -0.4, "r²SCAN": -0.43, "PBEsol": -0.38, "PBEsol on the mesh": -0.47}, "principal_values_in_HSE06_MHz": [-13.2, -12.1, -12.0], "axis_of_b_in_HSE06": "0.69 -0.51 0.51"}, {"nucleus": "²⁹Si", "count": 12, "place_Å": "1.37 4.08 4.08", "from_the_nearest_atom_with_the_most_spin_Å": 3.77, "neighbours": "4 Si at 2.35 to 2.37 Å", "spin_on_each_atom": {"HSE06": 0.009, "DD-PBE0": 0.009, "r²SCAN": 0.009, "PBEsol": 0.009, "PBEsol on the mesh": 0.009}, "spin_in_its_sphere_in_HSE06": {"s": 0.001, "p": 0.001, "d": 0.001}, "isotropic_a_MHz": {"HSE06": -10.5, "DD-PBE0": -10.0, "r²SCAN": -10.3, "PBEsol": -9.19, "PBEsol on the mesh": -7.49}, "axial_b_MHz": {"HSE06": -0.65, "DD-PBE0": -0.62, "r²SCAN": -0.65, "PBEsol": -0.54, "PBEsol on the mesh": -0.52}, "principal_values_in_HSE06_MHz": [-11.8, -10.2, -9.55], "axis_of_b_in_HSE06": "0.87 0.35 0.35"}, {"nucleus": "²⁹Si", "count": 12, "place_Å": "-2.72 -2.72 -0.02", "from_the_nearest_atom_with_the_most_spin_Å": 2.34, "neighbours": "4 Si at 2.34 to 2.37 Å", "spin_on_each_atom": {"HSE06": 0.009, "DD-PBE0": 0.009, "r²SCAN": 0.007, "PBEsol": 0.009, "PBEsol on the mesh": 0.01}, "spin_in_its_sphere_in_HSE06": {"s": -0.001, "p": -0.002, "d": 0.002}, "isotropic_a_MHz": {"HSE06": 5.51, "DD-PBE0": 4.82, "r²SCAN": 6.5, "PBEsol": 3.79, "PBEsol on the mesh": 2.99}, "axial_b_MHz": {"HSE06": 0.16, "DD-PBE0": 0.13, "r²SCAN": 0.29, "PBEsol": 0.09, "PBEsol on the mesh": 0.08}, "principal_values_in_HSE06_MHz": [5.83, 5.37, 5.32], "axis_of_b_in_HSE06": "0.61 0.61 0.50"}, {"nucleus": "²⁹Si", "count": 12, "place_Å": "-4.09 -1.36 -1.36", "from_the_nearest_atom_with_the_most_spin_Å": 3.86, "neighbours": "4 Si at 2.35 to 2.36 Å", "spin_on_each_atom": {"HSE06": 0.005, "DD-PBE0": 0.005, "r²SCAN": 0.006, "PBEsol": 0.006, "PBEsol on the mesh": 0.006}, "spin_in_its_sphere_in_HSE06": {"p": 0.001}, "isotropic_a_MHz": {"HSE06": -3.76, "r²SCAN": -4.27, "PBEsol": -2.87, "PBEsol on the mesh": -3.61}, "axial_b_MHz": {"HSE06": -0.43, "DD-PBE0": -0.43, "r²SCAN": -0.5, "PBEsol": -0.42, "PBEsol on the mesh": -0.43}, "principal_values_in_HSE06_MHz": [-4.62, -3.44, -3.22], "axis_of_b_in_HSE06": "0.73 -0.48 -0.48"}, {"nucleus": "²⁹Si", "count": 6, "place_Å": "-5.45 0.00 0.00", "from_the_nearest_atom_with_the_most_spin_Å": 4.5, "neighbours": "4 Si at 2.35 to 2.36 Å", "spin_on_each_atom": {"HSE06": 0.0, "DD-PBE0": 0.0, "r²SCAN": 0.0, "PBEsol": 0.001, "PBEsol on the mesh": 0.001}, "isotropic_a_MHz": {"DD-PBE0": -3.63, "r²SCAN": -3.33, "PBEsol": -5.37, "PBEsol on the mesh": -3.8}, "axial_b_MHz": {"HSE06": 0.08, "DD-PBE0": 0.07, "r²SCAN": 0.1, "PBEsol": 0.06, "PBEsol on the mesh": 0.06}, "principal_values_in_HSE06_MHz": [-3.27, -3.26, -3.02], "axis_of_b_in_HSE06": "0.00 0.71 0.71"}, {"nucleus": "²⁹Si", "count": 12, "place_Å": "-4.08 4.08 -6.81", "from_the_nearest_atom_with_the_most_spin_Å": 6.59, "neighbours": "4 Si at 2.36 Å", "spin_on_each_atom": {"HSE06": 0.0, "DD-PBE0": 0.001, "r²SCAN": 0.0, "PBEsol": 0.001, "PBEsol on the mesh": 0.001}, "isotropic_a_MHz": {"PBEsol": -3.7, "PBEsol on the mesh": -1.31}, "axial_b_MHz": {"HSE06": 0.01, "DD-PBE0": 0.01, "r²SCAN": 0.01, "PBEsol": 0.0, "PBEsol on the mesh": 0.02}, "principal_values_in_HSE06_MHz": [-3.12, -3.12, -3.1]}], "agreement_between_methods": {"about": "Each is against HSE06. The overlap is 1 − Σ|s − s′|/Σ(|s| + |s′|) over all atoms, and is 1 where their spins are the same. The counts and the mean are over the shells above that have a principal value of 5 MHz or more in HSE06, and the mean is of the changes' sizes, in the principal value whose axis lies nearest to that of HSE06's largest.", "DD-PBE0": {"overlap_of_the_atoms'_spins": 0.98, "shells_with_the_same_sign_of_a": "5 of 5", "same_strongest_shell": true, "mean_change_in_the_largest_principal_value_percent": 7}, "r²SCAN": {"overlap_of_the_atoms'_spins": 0.97, "shells_with_the_same_sign_of_a": "5 of 5", "same_strongest_shell": true, "mean_change_in_the_largest_principal_value_percent": 11}, "PBEsol": {"overlap_of_the_atoms'_spins": 0.93, "shells_with_the_same_sign_of_a": "5 of 5", "same_strongest_shell": true, "mean_change_in_the_largest_principal_value_percent": 18}}, "host_crystal": {"space_group": "Fd-3m", "primitive_cell_Å": ["0.0000 2.7221 -2.7221", "-2.7221 -2.7221 0.0000", "0.0000 2.7221 2.7221"], "supercell_matrix": [[-3, -6, -3], [-3, 0, 3], [-3, 0, -3]], "nearest_image_Å": 16.3}, "run_times": ["a rough start in PBEsol or PBEsol+U, an HSE06 relaxation, and the couplings in HSE06 and then in the three other methods, and in PBEsol on a mesh, in VASP (216 atoms): 6,299 s on 32 vCPUs (AMD EPYC)."]}